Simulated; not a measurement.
{"formula": "CdZn(SeCN)4", "space_group": "I-4", "property": "orbital make-up of the electronic states", "method": {"name": "r²SCAN, with Löwdin's projections of the states", "program": "our DFT code", "known_error": "In our tests on 61 crystals, our DFT code and VASP agreed within 0.05 eV on a centre and 1 point on a share nine times in ten, but another choice of orbitals often changes a share by 10 to 60% of itself, and typically moves a centre by 0.1 eV, or by 0.3 for an early metal's d and 0.7 for a metal's p."}, "notes": ["Our DFT code projects the states on free atoms' orbitals, made orthogonal by Löwdin's method, and our own script averages over energy, so counts and shares are approximate.", "A shell's centre is the mean energy of the middle 80% of its filled states, over all its element's atoms, and its marks are the means around their 10% and 90% points. Its count includes its share of the bonds, so a formally empty shell has one too.", "What a shell has below the lowest energy that is counted, as in the 2s bands of N, O and F, is left out, so its count can be short.", "In our tests against measurement (in arXiv:1505.05245 and arXiv:2007.11150), r²SCAN put the d states of Zn and Cd 1.6 to 3.2 eV too high.", "Energies are from the valence-band top, and states are counted down to −12 eV, or −17 for Cd 4d and Zn 3d. A shell may have gaps between its marks, so its centre is a mean and needn't be a level. Weight in a distant band can pull a mark far out, and the centre too.", "The shares of the highest filled and the lowest empty state are means over any states that are degenerate with them. Those within 0.3 eV can differ, since a flatter band nearby can outweigh that state.", "These states are calculated without spin–orbit coupling, which would split Se 4p.", "The remaining notes are on the crystal's structure and ground state.", "The gap in r²SCAN is typically 20 to 30% too narrow, by our tests."], "caution": "Some of these results are doubtful; see the notes after them.", "values": {"filled_shells": {"Cd 4d": {"electrons_per_atom": 10.0, "centre_eV": -7.51, "lower_mark_eV": -7.8, "upper_mark_eV": -7.0}, "Zn 3d": {"electrons_per_atom": 9.9, "centre_eV": -5.34, "lower_mark_eV": -7.4, "upper_mark_eV": -3.3}, "C 2p": {"electrons_per_atom": 2.1, "centre_eV": -3.97, "lower_mark_eV": -5.4, "upper_mark_eV": -3.2}, "N 2p": {"electrons_per_atom": 3.8, "centre_eV": -4.1, "lower_mark_eV": -7.7, "upper_mark_eV": -0.6}, "Se 4p": {"electrons_per_atom": 4.3, "centre_eV": -1.7, "lower_mark_eV": -5.8, "upper_mark_eV": -0.1}}, "shares_within_0.3_eV_of_the_valence_band_top_percent": {"Se 4p": 80, "N 2p": 17, "Cd 4d": 1, "C 2p": 1, "the rest": 2}, "shares_within_0.3_eV_of_the_conduction_band_bottom_percent": {"Se 4p": 15, "C 2p": 13, "N 2p": 13, "the rest": 59}, "shares_of_the_highest_filled_state_percent": {"Se 4p": 80, "N 2p": 16, "Cd 4d": 1, "the rest": 1}, "shares_of_the_lowest_empty_state_percent": {"Se 4p": 18, "N 2p": 7, "C 2p": 6, "the rest": 70}}, "structure": {"cell": {"a": 11.307, "c": 4.833}, "sites": [["Cd", "2a", 0, 0, 0], ["Zn", "2c", 0, 0.5, 0.25], ["C", "8g", 0.0686, 0.283, 0.8901], ["N", "8g", 0.0408, 0.365, 0.0195], ["Se", "8g", 0.1151, 0.1587, 0.6856]], "relaxed_in": "r²SCAN", "starting_structure": "a measured one from the Crystallography Open Database"}, "ground_state": {"method": "r²SCAN", "program": "our DFT code", "energy_above_hull_meV_per_atom": 346, "magnetic_order": "none"}, "notes_on_the_results": {"notes": ["The rest of the states lies in shells that aren't named, such as most elements' outer s, or in no orbital, as between the atoms. At the conduction-band bottom it is so large that the named shells are a poor description. Most metals' empty p shells aren't projected on, so their neighbours' counts and shares take in part of that weight."]}, "run_times": {"this_property": ["Our DFT code, r²SCAN single point with density of states (14 atoms, 6×6×6 k-mesh, 13×13×13 k-mesh for the density of states): 85 s on 16 vCPUs (AMD EPYC)."]}}